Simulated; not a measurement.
{"formula": "Se", "space_group": "P3_121", "property": "self-trapping of a carrier as a small polaron", "of": {"carrier": "hole"}, "method": {"name": "r²SCAN+rVV10 supercell at one k-point, searched from several distortions in PBEsol, with the carrier's self-interaction avoided by taking its energy from an orbital of the distorted, neutral cell and its forces from a run with a twentieth of it", "program": "VASP 6.6.1, with our DFT code for the permittivities", "known_error": "In 34 cases in oxides and halides, of which only three were free holes, it agreed with measurement on whether a carrier traps itself."}, "caution": "The crystal's structure or ground state is in some doubt; see the notes after the results.", "values": {"trapping_energy_eV": 0.0}, "structure": {"cell": {"a": 4.299, "c": 5.036}, "sites": [["Se", "3a", 0.2282, 0, "1/3"]], "relaxed_in": "r²SCAN+rVV10", "starting_structure": "a measured one from the Crystallography Open Database"}, "ground_state": {"method": "r²SCAN+rVV10", "program": "our DFT code", "energy_above_hull_meV_per_atom": 0, "magnetic_order": "none"}, "notes_on_the_results": {"notes": ["The supercell has 54 atoms, and its images lie 12.5 Å apart. In that cell, at one mean-value k-point, away from Γ, VASP relaxed five starting distortions with PBEsol, in which none bound the hole, and then the likeliest of them with r²SCAN+rVV10. In r²SCAN+rVV10, at that k-point, the undistorted cell's highest filled orbital is 100% on Se, counting only what lies within spheres about the atoms.", "No self-trapped hole was found. From the likeliest starting structure it spread too far to count as localised in both functionals, even when the forces that it exerts on the atoms were artificially increased. So the trapping energy is given as 0. A large polaron, wider than the cell, isn't ruled out.", "The remaining notes are on the crystal's structure and ground state.", "At its size, the gap in r²SCAN+rVV10 is typically 20 to 40% too narrow, by our tests, and can be under half the real one."]}, "run_times": {"this_property": ["Our DFT code, r²SCAN single point, 2 runs (3 atoms): 6 s (135 k-points) and 7 s (486 k-points) on 4 vCPUs (AMD EPYC).", "Our DFT code, r²SCAN single point with band energies, 5 runs (3 atoms, 135 k-points): from 5 s (bands at 32 k-points) to 8 s (bands at 106 k-points) on 4 vCPUs (AMD EPYC), summing to 33 s.", "Our DFT code, r²SCAN DFPT Γ-point phonons, permittivity and Born charges with their ground state (3 atoms, 288 k-points, 12×12×12 k-mesh for the density and further k-points of its own for the field's response): 79 s on 4 vCPUs (AMD EPYC)."]}}